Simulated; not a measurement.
{"formula": "La2Ti2SiO9", "space_group": "C2/m", "property": "point defect", "of": {"defect": "interstitial H"}, "method": {"name": "r²SCAN supercell at one k-point, searched from several starting structures in PBEsol, corrected for its size, and set against HSE06's band edges", "program": "VASP 6.6.1, with our DFT code for the band edges and the permittivity, and pydefect 0.10.1 for the correction", "known_error": "Hydrogen's levels were 0.07 eV from measured ones on average in eight semiconductors, though in wide gaps it came out deep where a shallow state is also seen; formation energies were 0.5 eV off for Schottky and Frenkel pairs, nearly all in halides, and a like calculation of neutral oxygen vacancies was 0.8 eV off."}, "notes": ["Charges from +1 to −1 were calculated, in a supercell of 84 atoms whose images lie 9.6 Å apart. There, at one mean-value k-point, away from Γ, VASP relaxed eleven defect structures with PBEsol, and then, with r²SCAN, the best at each charge that the defect held. A relaxation stops, often at its first step in the second functional, once it is predicted to gain under 4 meV more in the first or 8 meV in the second, and that gain is counted. One that runs out of steps may have up to 50 meV left. The size correction (after Kumagai and Oba) uses a static permittivity of 26 to 40 by axis.", "Only its likeliest places were calculated, so a lower one may have been missed. Only the nearest neighbours are listed, so longer bonds may be left out. In such a compound of Ti, HSE06's gap may be too wide as well as too narrow, and the levels' depths err with it. The edges' error also passes into the formation energies of charged states, and of those with a shallow or localised carrier.", "The remaining notes are on the crystal's structure and ground state.", "In a wide-gap oxide of Ti, V, Nb, Ta, Mo or W, the gap in r²SCAN is typically 0 to 15% below the measured edge of absorption, by our tests."], "caution": "Some of these results are doubtful; see the notes after them.", "structure": {"cell": {"a": 17.025, "b": 5.744, "c": 7.66, "beta": 111.09}, "sites": [["La", "4i", 0.1057, 0, 0.6947], ["La", "4i", 0.2114, 0, 0.3042], ["Ti", "4g", 0, 0.2412, 0], ["Ti", "4i", 0.4187, 0, 0.5523], ["Si", "4i", 0.3382, 0, 0.0208], ["O", "4h", 0, 0.2783, 0.5], ["O", "4i", 0.0242, 0, 0.1779], ["O", "4i", 0.2451, 0, 0.8695], ["O", "4i", 0.3463, 0, 0.2368], ["O", "4i", 0.4726, 0, 0.814], ["O", "8j", 0.1169, 0.2576, 0.0126], ["O", "8j", 0.1605, 0.2604, 0.4819]], "relaxed_in": "r²SCAN", "starting_structure": "a measured one from the Crystallography Open Database"}, "values": {"host_band_gap_eV": 4.25, "stable_charges": [1], "further_charges_may_be_stable": true, "transition_levels": [], "formation_energy_with_fermi_level_at_valence_band_top_eV": {"+1": -2.3}, "formation_energy_with_fermi_level_in_mid_gap_eV": -0.18, "growth_for_these_energies": {"favours_the_defect": "most", "chemical_potentials_from_elements_at_0_K_eV": {"H": -0.71}, "in_equilibrium_with": ["H₂ gas at 1000 K and 1 bar"]}}, "ground_state": {"method": "r²SCAN", "program": "our DFT code", "energy_above_hull_meV_per_atom": 0, "magnetic_order": "none"}, "notes_on_the_results": {"notes": ["Aligned by the mean electrostatic potential, HSE06's valence-band top lies 0.67 eV below r²SCAN's, and its conduction-band bottom 0.51 eV above r²SCAN's, whose gap is 3.07 eV with the supercell's settings. Unless it is said below, a deep level stays put while those edges move, so its depth changes by that edge's shift.", "It isn't known whether the defect can turn negative.", "At a charge of +1, it has 1 O at 0.97 Å. At a charge of 0 the defect has the localised electron. It is shared by two Ti, which close from 2.78 to 2.66 Å and hold 40% and 38% of its orbital.", "At a charge of −1 it or the atoms near it can rearrange, but the best such structure that was found misses being stable by 0.34 eV where it comes nearest: it has 1 Si at 1.56 Å, and one O atom has moved 0.8 Å away from it.", "The following capture's numbers are only for information, and aren't settled, since the energy of one of its two charges isn't. At a charge of 0 the defect can capture a hole from the valence-band top, which frees 3.59 eV. The atoms then move, by 1.4 amu^½ Å in mass-weighted distance, and give 0.84 eV to phonons, so the emission peaks at 2.75 eV. Of that relaxation, 0.32 eV is the correction for the cell's size, mostly for the ions' polarisation beyond it. The motion and its forces are only those within the cell. By the forces that set off that motion, the phonons' mean energy is 75 meV, and so the Huang–Rhys factor is 11. That makes the band 0.59 eV wide at half its height in the cold, and 0.63 eV at 300 K. The two states' parabolas cross 2.3 eV up, which is the classical barrier to capture without light. Any error in HSE06's gap passes into these energies.", "An electron traps itself beside it by 0.66 eV, and in the perfect crystal by 0.62 eV, so the defect hardly binds it, and the energy and levels at a charge of 0 aren't counted.", "These numbers aren't settled, and are only for information. With the Fermi level at the valence-band top, the formation energy came out at 1.29 eV at a charge of 0 and 5.88 eV at −1. A localised carrier's energy is from an orbital of the distorted cell without it, and moves with its band edge from r²SCAN to HSE06. Counted from the valence-band top, the runs put the level (+1/0) at 3.59 eV.", "H₂ is taken as no richer than at 1000 K and 1 bar, and all else is at 0 K. Steam and hydrogen's other gaseous compounds are counted only as solids at 0 K, so in a crystal that hydrogen reduces easily the true formation energy is higher. With the Fermi level less than 2.30 eV above the valence-band top its energy is below zero, so it would form until it had pushed the Fermi level back."]}, "run_times": {"this_property": ["Our DFT code, r²SCAN single point (28 atoms, 36 k-points): 7 s on 16 vCPUs (AMD EPYC).", "Our DFT code, HSE06 single point with band energies (28 atoms, 16 k-points, bands at 2 k-points): 2.2 min on 16 vCPUs (AMD EPYC).", "Our DFT code, r²SCAN single point with band energies (28 atoms, 60 k-points, bands at 4 k-points): 20 s on 4 vCPUs (AMD EPYC 9R45).", "Our DFT code, r²SCAN DFPT Γ-point phonons, permittivity and Born charges with their ground state (28 atoms, 36 k-points, further k-points of its own for the field's response): 93 s on 16 vCPUs (AMD EPYC).", "pydefect, finite-size charge corrections, 15 runs: 2 to 4 s each on 4 vCPUs, summing to 37 s.", "Its runs, timed or not, include those on the perfect crystal, and any on an element, but not those behind its hull of competing phases."]}}